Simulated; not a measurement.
{"formula": "AcFePoO6", "space_group": "P-31c", "property": "relaxed structure and formation energy", "method": {"name": "r²SCAN+U (U = 2.5 eV on Fe)", "program": "our DFT code", "known_error": "On oxides and halides with a U in our tests, it missed measured formation enthalpies by 0.03 eV per atom and volumes by 1% on average."}, "notes": ["DFT took every step of the relaxation. No distortion of lower symmetry was looked for, except any that an order of spins or orbitals brings, so the crystal may be unstable against one.", "The values with spin–orbit coupling rest on a further run, with no atom moved and the spins started along c. All the others leave it out. In our tests on six compounds, our DFT code and VASP differed by 0.01 eV per atom on average in the coupling's effect on the formation energy.", "The hull is built from a list of measured and predicted phases of these elements, in the same method. Most of those were relaxed by a learned potential and then loosely by DFT, which in a few left the potential's cell as it was.", "The energies of the metals with a U, and of O₂, F₂ and Cl₂, each have a shift that is fitted to measured formation enthalpies.", "The density takes Po's mass number as 209.", "Our list of phases has no other structure of this formula, so none was compared.", "Nearly all the compounds of Po from which the hull is built are copies of like elements' compounds, so a missing competing phase is likelier than usual.", "Its gap is called direct or indirect in the zone of the magnetic cell, which is twice as large as the crystal's primitive cell and folds its bands.", "In our tests on oxides, the gap in r²SCAN with a U missed measured ones by 0.5 eV on average, and was about as often too wide as too narrow.", "r²SCAN+U can choose the wrong magnetic order, or give one to a crystal that really has none."], "values": {"formation_energy_eV_per_atom": -1.962, "energy_above_hull_meV_per_atom": 17, "band_gap_eV": 1.57, "gap_is_direct": false, "least_direct_gap_eV": 1.67, "density_g_per_cm3": 7.23, "volume_Å3_per_atom": 14.99, "magnetic_order": "antiferromagnetic", "kind_of_order_is_decided_in_this_method": true, "net_moment_μB_per_formula_unit": 0.0, "formation_energy_with_spin_orbit_eV_per_atom": -1.88, "band_gap_with_spin_orbit_eV": 1.6, "dimensions_of_bonding": 3, "is_polar": false, "nearest_neighbours_Å": {"Fe–O": 2.03, "Po–O": 2.04, "Ac–O": 2.55}, "neighbours": {"Fe": "6 O at 2.03 Å [FeO₆ octahedron, angles 81 to 97°]", "Ac": "6 O at 2.55 Å [AcO₆ octahedron, angles 86 to 94°]", "Po": "6 O at 2.04 Å [PoO₆ octahedron, angles 81 to 97°]", "O": "1 Fe at 2.03 Å, 1 Po at 2.04 Å (Fe–O–Po 99°) and 1 Ac at 2.55 Å"}, "shortest_distances_of_other_pairs_Å": {"Fe–Po": 3.1}, "lowest_mixture_of_other_formulas": [{"formula": "AcFeO3", "space_group": "R-3c", "share_of_atoms": 0.556, "formation_energy_eV_per_atom": -2.849, "structure_is_by_analogy": true}, {"formula": "PoO2", "space_group": "Pbca", "share_of_atoms": 0.333, "formation_energy_eV_per_atom": -1.189, "structure_is_by_analogy": true}, {"formula": "O2", "share_of_atoms": 0.111}], "energy_above_that_mixture_meV_per_atom": 17}, "structure": {"cell": {"a": 5.367, "c": 10.817}, "sites": [["Fe", "2c", "1/3", "2/3", 0.25], ["Ac", "2b", 0, 0, 0], ["Po", "2d", "2/3", "1/3", 0.25], ["O", "12i", -0.0013, 0.3743, 0.6444]], "relaxed_in": "r²SCAN+U (U = 2.5 eV on Fe)", "before_relaxation": {"source": "a guess, made by putting other elements into another crystal's structure, with its cell estimated from like compounds, by learned potentials and a fit to DFT's volumes", "left_out_as_compressed": true, "compared_with": "the relaxed cell, which is over 3% larger"}}, "notes_on_the_results": {"notes": ["Through its 6 O, Fe shares edges with 3 Po, and corners with 6 Ac. Through its 6 O, Ac shares corners with 6 Fe and 6 Po. Through its 6 O, Po shares edges with 3 Fe, and corners with 6 Ac.", "The formation energy is relative to Fe's fitted energy, fcc Ac, simple cubic Po and O₂'s fitted energy.", "The PoO₂ in the mixture lies 73 meV per atom below a measured form, which is in space group Fm-3m (COD 1534201).", "The relaxed crystal is itself among the listed phases, one built by analogy with a form of LaFeTeO₆.", "Polonium and actinium have no stable isotopes, so this crystal is radioactive.", "Occupations of the d shells' natural orbitals, out of 1 for each spin, with U = 2.5 eV on Fe: Fe, majority 1.00 × 2, 0.99 × 3 and minority 0.26 × 2, 0.09 × 2, 0.07."]}, "run_times": {"relaxation_and_ground_state": ["Our DFT code, r²SCAN+U single point, 7 runs (18 atoms): from 22 s (48 k-points, light settings) to 82 s (48 k-points, spin-polarised, light settings) on 4 vCPUs (Intel Xeon), summing to 6.2 min.", "Our DFT code, r²SCAN+U single point, 7 runs (spin-polarised): from 25 s (18 atoms, 196 k-points) to 3.7 min (36 atoms, 96 k-points) on 16 vCPUs (Intel Xeon), summing to 9.4 min.", "Our DFT code, r²SCAN+U relaxation, 3 runs (18 atoms, spin-polarised): from 19 s (75 k-points, 2 steps) to 2.5 min (48 k-points, 11 steps) on 16 vCPUs, summing to 4.3 min.", "Our DFT code, r²SCAN+U search for the lowest filling of the orbitals (18 atoms, 12 k-points, spin-polarised, light settings): 96 s on 4 vCPUs (Intel Xeon).", "Our DFT code, r²SCAN+U single point with band energies, 4 runs (36 atoms, spin-polarised): from 49 s (12 k-points, bands at 14 k-points) to 4.3 min (96 k-points, bands at 55 k-points) on 16 vCPUs (Intel Xeon), summing to 11 min.", "Our DFT code, r²SCAN+U+SOC single point with band energies (36 atoms, 12 k-points, bands at 14 k-points): 9.4 min on 16 vCPUs (Intel Xeon).", "Together these used 9.7 vCPU-hours."]}}